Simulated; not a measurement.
{"formula": "RhPd2", "space_group": "Immm", "property": "plasma frequency and Fermi velocity", "method": {"name": "r²SCAN", "program": "The DFT code and BoltzTraP2 26.3.1", "known_error": "In our tests on 28 metals, its plasma frequencies missed the measured ones by 13% in the median and were mostly too high, most of all in the magnets Fe and FeSn, at 1.7 and 2.6 times the measured."}, "notes": ["BoltzTraP2 interpolated the bands from 1734 irreducible k-points. The sums over the Fermi surface are at 300 K, without spin–orbit coupling. The plasma frequency is Drude's, unscreened. All electrons are taken to have one mean free path λ, which isn't calculated. Correlations that make electrons heavier are left out.", "These are the figures of the magnetic order that is given, and can change much with that order.", "The remaining notes are on the crystal's structure and ground state.", "r²SCAN can give a metal moments that are too large, or that the real one lacks, and can choose the wrong order."], "caution": "The crystal's structure or ground state is in some doubt; see the notes after the results.", "values": {"plasma_frequency_eV": 6.3, "rms_fermi_velocity_1e5_m_per_s": 5.74, "resistivity_times_mean_free_path_1e-16_ohm_m2": 8.66, "lowest_plasma_frequency_eV": 6.06, "highest_plasma_frequency_eV": 6.73, "resistivity_times_mean_free_path_along_best_axis_1e-16_ohm_m2": 7.17, "resistivity_times_mean_free_path_along_worst_axis_1e-16_ohm_m2": 10.1, "spin_polarisation_of_current_percent": 21}, "structure": {"cell": {"a": 2.743, "b": 3.911, "c": 8.236}, "sites": [["Rh", "2a", 0, 0, 0], ["Pd", "4i", 0, 0, 0.335]], "relaxed_in": "r²SCAN", "starting_structure": "a calculated one from the Alexandria database"}, "ground_state": {"method": "r²SCAN", "program": "dft", "energy_above_hull_meV_per_atom": 60, "magnetic_order": "ferromagnetic"}, "notes_on_the_results": {"notes": ["The plasma frequency is 6.73 eV along a, 6.08 along c and 6.06 along b, with a root mean square of 6.30.", "The resistivity times λ is 7.17 × 10⁻¹⁶ Ω m² along a, 9.32 along b and 10.1 along c, with a harmonic mean of 8.66.", "The mean plasma frequency is 4.90 eV for the majority spin and 3.96 eV for the minority spin, which add in squares. In these sums the two spins have 0.13 and 0.55 states per eV and atom, with root-mean-square velocities of 10.4 and 4.00 × 10⁵ m/s. With one relaxation time, the current's spin polarisation is 21%, in favour of the majority spin.", "The remaining notes are on the crystal's structure and ground state.", "The ground state leaves out spin–orbit coupling, which is strong on Rh, and can change or remove the moments, and with them the order and any gap."]}, "run_times": {"this_property": ["r²SCAN single point with band energies, 6 runs (3 atoms, 4,608 k-points, spin-polarised): from 14 s (bands at 320 k-points) to 23 s (bands at 867 k-points) on 16 vCPUs (Intel Xeon), summing to 1.8 min.", "BoltzTraP2, band interpolation and Boltzmann transport, 3 runs (3 atoms): from 27 s (13 bands, 249 irreducible k-points) to 58 s (14 bands, 1,734 irreducible k-points) on 4 vCPUs (AMD EPYC), summing to 1.9 min.", "Together these used 37 vCPU-minutes."]}}